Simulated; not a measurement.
{"formula": "Ra2NiPuO6", "space_group": "Fm-3m", "property": "magnetic ground state among collinear orders", "method": {"name": "r²SCAN+U (U = 2.4 eV on Ni)", "program": "dft", "known_error": "On oxides and halides with a U in our tests, it told rightly whether a magnet has a net moment or is an antiferromagnet in 158 of 184, missed measured ordered moments by 0.3 μB on average, and gave an order to 10 of 11 that really have none."}, "notes": ["The moments are spins alone, and a site's is that within a sphere whose radius is about 0.4 of its atom's shortest bond.", "Nearly all the compounds of Ra from which the hull is built are copies of like elements' compounds, so a missing competing phase is likelier than usual.", "A partly filled 5f shell has several states in r²SCAN, and a calculation can end in one that is up to 0.1 eV per atom above the lowest, with another gap and another ranking of the magnetic orders.", "The moments on plutonium are the spins alone, without the orbital moment, which opposes the spin and is usually as large or larger. The real moments on plutonium, and their order, may be quite different, or they may vanish.", "The fillings of the 5f orbitals in these states weren't compared, so some of the difference between them may not be a coupling of the spins.", "r²SCAN puts the filled 5f levels of plutonium too high and the empty ones too low, so the real gap may be much wider than r²SCAN's, as it was by 1.5 to 2 eV in our tests of three dioxides."], "caution": "Some of these results are doubtful; see the notes after them.", "structure": {"cell": {"a": 8.407}, "sites": [["Ra", "8c", 0.25, 0.25, 0.25], ["Ni", "4a", 0, 0, 0], ["Pu", "4b", 0.5, 0.5, 0.5], ["O", "24e", 0.2526, 0, 0]], "relaxed_in": "r²SCAN+U (U = 2.4 eV on Ni)", "starting_structure": "a guess, made by putting other elements into another crystal's structure, with its cell estimated from like compounds, by learned potentials and a fit to DFT's volumes"}, "values": {"magnetic_order": "ferromagnetic", "kind_of_order_is_decided_in_this_method": true, "net_moment_μB_per_formula_unit": 4.0, "magnetisation_T": 0.31, "site_moments_μB": {"Ni": 1.65, "Pu": 2.23, "O": -0.05}, "list_of_orders_from_another_structure_or_filling": [{"order": "parallel spins", "energy_meV_per_magnetic_atom": 0}, {"order": "spins opposed in 1/3 of the Ni–Pu pairs at 4.20 Å and 2/3 of the Ni–Ni pairs at 5.93 Å", "energy_meV_per_magnetic_atom": 34}, {"order": "spins opposed in half of the Ni–Pu pairs at 4.20 Å and 2/3 of the Ni–Ni pairs at 5.93 Å", "energy_meV_per_magnetic_atom": 62}, {"order": "Ni opposed to Pu (spins opposed in all of the Ni–Pu pairs at 4.20 Å and none of the Ni–Ni pairs at 5.93 Å)", "energy_meV_per_magnetic_atom": 120}]}, "ground_state": {"method": "r²SCAN+U", "program": "dft", "energy_above_hull_meV_per_atom": 0}, "notes_on_the_results": {"notes": ["By their coarse meshes of k-points, the list's energies can be several meV off.", "The runs in the list of orders had another structure, spin state or filling of the orbitals than the ground state, so their energies don't measure the coupling of its spins.", "The pairs that O bridges at over 140° are Ni–O–Pu at 4.20 Å (180°).", "This is the lowest state found from 21 collinear starts. The list's distances and energies, per Ni or Pu atom, are from rougher runs with fewer k-points, on one structure close to the final one. With the two compared states relaxed and with the full k-points, the best other state lies 28 meV per Ni or Pu atom higher. The list leaves out further states, from +63 up.", "Parallel spins gain 152 meV per Ni or Pu atom on leaving the crystal's symmetry, under which the electrons share a degenerate level's orbitals equally. That comes from filling some of those orbitals rather than others, together with the distortion, and mostly from the filling if the atoms hardly move.", "A distortion to a lower symmetry strains the crystal by up to 0.4%, which is averaged out in the structure that is given.", "Its bands and formation energy have no values with spin–orbit coupling, since the further runs for that didn't find the crystal's magnetic state again.", "The sizes of their spin moments in μB with the coupling, and in brackets without it, are: Ni 1.65 (1.68), Pu 2.05 (0.20), net 3.87 (2.00) per formula unit."]}}